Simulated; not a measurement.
{"formula": "Ba2SrAg6", "space_group": "P6/mmm", "property": "optical response and colour of a metal", "method": {"name": "r²SCAN", "program": "dft", "known_error": "In our tests on 21 metals, its reflectance near 633 nm missed the measured one by 4 percentage points in the median, but by 19 to 28 in copper, TiN and AuAl₂, and in an earlier test by 38 in VN."}, "notes": ["The spectrum is that of independent particles, without local fields or spin–orbit coupling. The free electrons' damping isn't calculated, but taken as 0.1 eV. The transitions between bands are smeared by 0.1 eV, and their lifetimes, which would smooth peaks and dips, are left out.", "A reflectance is a flat surface's at normal incidence, and the colour is that of its mirror reflection in daylight. They and ε are means over polarisations. The film is free-standing and has that mean ε, and the sunlight is AM1.5G. The sphere is far smaller than the wavelength, and a value for a range is a mean over photon energy.", "r²SCAN puts the filled d bands of Ag too high, so any transitions from them begin too low, in a true metal by some tenths of an eV.", "The lowest plasmon is taken as the first energy at which ε₁ rises through zero with an ε₂ under 2, or under 5 if that zero is sharp. The strongest peak of energy loss can lie far higher."], "structure": {"cell": {"a": 8.348, "c": 4.294}, "sites": [["Ba", "2c", "1/3", "2/3", 0], ["Sr", "1a", 0, 0, 0], ["Ag", "6k", 0.3309, 0, 0.5]], "relaxed_in": "r²SCAN", "starting_structure": "a calculated one from the Alexandria database"}, "values": {"unscreened_plasma_energy_of_free_electrons_eV": 4.09, "least_unscreened_plasma_energy_over_polarisations_eV": 3.31, "polarisation_of_plasmon_and_onset": "across c", "lowest_plasmon_eV": 4.2, "interband_onset_eV": null, "width_of_clear_window_above_plasmon_eV": 0.0, "reflectance_percent": {"450 nm": 54, "550 nm": 61, "633 nm": 60, "650 nm": 60}, "permittivity_at_633_nm": {"ε1": -8.2, "ε2": 13}, "interband_ε2": {"0.5 eV": 34, "0.75 eV": 28, "1 eV": 14, "1.25 eV": 16, "1.5 eV": 22, "2 eV": 12, "3 eV": 5.0, "5 eV": 3.4}, "plasmonic_quality_−ε1/ε2_at_633_nm": 0.63, "colour_CIELAB": {"L*": 82, "a*": -3, "b*": 5, "C*": 6}, "sunlight_absorbed_by_an_opaque_piece_percent": 40, "daylight_through_a_10_nm_film_percent": 40, "width_of_hyperbolic_range_eV": 0.0, "absorption_of_a_small_sphere_in_water_um2_per_um3": {"400 to 700 nm": 34, "700 to 1350 nm": 8.2}, "mean_interband_ε2_from_800_to_2500_nm": 21}, "ground_state": {"method": "r²SCAN", "program": "dft", "energy_above_hull_meV_per_atom": 10, "magnetic_order": "none"}, "notes_on_the_results": {"notes": ["The free electrons' plasma energy is 4.09 eV (4.4 across c and 3.3 along c). The plasmon is given for light polarised across c, where the crystal conducts best. That polarisation's ε₁ first rises through zero at 1.26 eV, but with an ε₂ of 20 that is too damped to count as a plasmon. The lowest zero that is sharp, or has little loss, is the plasmon at 4.20 eV. By axis, the lowest plasmons are: 4.20 eV (a zero at 1.26 eV is too damped) across c and none under 8 eV (a zero at 1.46 eV is too damped) along c.", "Up to 8 eV, the mean ε₂ of the transitions between bands has local peaks of 22 at 1.5 eV and 3.8 at 5.7 eV. For light polarised across c, the ε₂ of the transitions between bands is already over 1 at 0.3 eV, the lowest energy that is looked at, so no onset is given. It is over 1 at the plasmon, so no clear window, in which it would stay under 1, opens there.", "At 633 nm, by axis, ε is −12 + 15i across c and −0.79 + 9.3i along c. Depending on the polarisation, it reflects 68% across c and 43% along c, a contrast of 25 points.", "Between 0.5 and 5 eV, a small sphere of it in water absorbs with its most prominent peak at 3.48 eV, where its cross-section for each volume is 106 μm² per μm³ and ε is −2.6 + 2.5i for the polarisation that absorbs most. The sphere's plasmon needs ε₁ near −3.5 and a small ε₂.", "From 2.54 eV to 3.08 eV, ε₁ is negative for one polarisation and positive for another, and that is the widest of several such stretches. But to count as hyperbolic it has to be larger in size than ε₂ in both, and no such range is 0.05 eV wide. Within that stretch it comes nearest at 2.80 eV, where ε is −5.2 + 3.6i across c and 2.5 + 6.3i along c."]}, "run_times": {"this_property": ["r²SCAN single point with independent-particle optics (9 atoms, 270 k-points, 159 bands, k·p interpolation between the k-points): 97 s on 4 vCPUs (AMD EPYC)."]}}